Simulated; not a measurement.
{"formula": "Ba2SrCaS4", "space_group": "P2/m", "property": "refractive index and optical absorption", "method": {"name": "r²SCAN+rVV10 by independent particles, moved to HSE06's gap, without excitons, local fields, phonons or spin–orbit coupling", "program": "dft", "known_error": "In our tests on 54 crystals with direct gaps over 1.2 eV, it missed the refractive index measured below the gap by 3% on average, while Abbe numbers were about a quarter too high, and absorption near the edge was often only half the measured."}, "notes": ["The onsets share the error of HSE06's gap. In our tests on 150 semiconductors to which it gave 1 to 4 eV, HSE06 missed the measured gap by 0.3 eV on average, and was up to about 1 eV too narrow in ionic ones.", "The remaining notes are on the crystal's structure and ground state.", "The gap in r²SCAN+rVV10 is typically 20 to 30% too narrow, by our tests."], "values": {"refractive_index_at_long_wavelengths": 2.12, "electronic_permittivity": 4.49, "refractive_index_at_589_nm": 2.21, "refractive_index_at_589_nm_by_polarisation": {"along b": 2.21, "along a": 2.21, "perpendicular to the ab plane": 2.22}, "birefringence_at_long_wavelengths": 0.008, "birefringence_at_589_nm": 0.012, "abbe_number": 16, "onset_of_direct_absorption_at_1_per_μm_eV": 3.44, "onset_above_band_gap_eV": 0.36, "onset_of_direct_absorption_at_10_per_μm_eV": 3.68, "direct_absorption_at_589_nm_per_μm": 0, "efficiency_of_an_ideal_solar_cell_0.5_μm_thick_by_direct_absorption_percent": 1.5}, "structure": {"cell": {"a": 7.484, "b": 4.322, "c": 7.523, "beta": 109.35}, "sites": [["Ba", "1a", 0, 0, 0], ["Ba", "1e", 0.5, 0.5, 0], ["Sr", "1f", 0, 0.5, 0.5], ["Ca", "1g", 0.5, 0, 0.5], ["S", "2m", 0.2496, 0, 0.7309], ["S", "2n", 0.2631, 0.5, 0.2725]], "relaxed_in": "r²SCAN+rVV10", "starting_structure": "a calculated one from the Alexandria database"}, "ground_state": {"method": "r²SCAN+rVV10", "program": "dft", "energy_above_hull_meV_per_atom": 39, "magnetic_order": "none"}, "notes_on_the_results": {"notes": ["Every transition is moved up by 0.61 eV, which makes the least direct gap 3.12 eV, as in HSE06. The band gap in HSE06 is 3.09 eV, and without phonons nothing is absorbed between the two.", "The transition across r²SCAN+rVV10's least direct gap, at Γ, is forbidden or nearly so: its Kane energy 2|p|²/m is under 0.01 eV. The first transition at that point whose mean Kane energy is 1 eV or more lies 0.37 eV higher.", "Direct absorption that is under 1 per μm, but can still matter in a thick piece, begins at the least direct gap of 3.12 eV.", "Some polarisation reaches 1 per μm at 3.39 eV, and at 3.48 eV all of them do, a spread of 0.08 eV. The first polarisation lies nearly perpendicular to the ab plane and the last at 3° from a, 85° apart.", "Up to 10 eV, the mean ε₂, smoothed by 0.1 eV, has a peak of 7.3 at 7.3 eV.", "Sunlight (AM1.5G) offers 1.4 mA/cm² above the band gap of 3.09 eV, of which a film 500 nm thick on a mirror, with no reflection at its front, absorbs 0.6. With only the radiative loss of a perfect absorber with that gap, a film's efficiency would be 1.5%."]}, "run_times": {"this_property": ["HSE06 single point with band energies (8 atoms, 48 k-points, bands at 4 k-points): 17 s on 16 vCPUs (AMD EPYC).", "r²SCAN+rVV10 single point with independent-particle optics (8 atoms, 80 k-points, 94 bands, k·p interpolation between the k-points): 54 s on 4 vCPUs (AMD EPYC).", "r²SCAN+rVV10 single point with independent-particle optics (8 atoms, 80 k-points, 1 k-point for the optics, 38 empty bands): 21 s on 4 vCPUs (AMD EPYC).", "Together these used 9.5 vCPU-minutes."]}}